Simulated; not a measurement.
{"subject": "diamond with Al on 3.12% of the C sites (5.5×10²¹ cm⁻³)", "series": ["Dopants on 3.12% of the C sites of diamond (5.5×10²¹ cm⁻³)", "Al in diamond"], "host": {"name": "diamond", "space_group": "Fd-3m", "conventional_vectors_ang": {"a": [3.56, 0.0, 0.0], "b": [0.0, 3.56, 0.0], "c": [0.0, 0.0, 3.56]}, "about": "Its lattice was relaxed beforehand in our DFT code, with r²SCAN.", "conduction_edge_at": "0.73 of the way from Γ to X", "valence_edge_at": "Γ"}, "cell": {"about": "One neutral dopant in a periodic cell with the undoped lattice, so the dopants form an ordered array, all of them substitutional, with no pairs, clusters or compensating defects. It doesn't show whether so much can be dissolved, or how much of it would be active in a real sample. In particular, one neutral dopant can't form a negative DX centre by taking another's electron.", "formula": "C31Al", "nearest_dopants_apart_ang": 6.2, "vectors_ang": [[-3.56, 3.56, 3.56], [3.56, -3.56, 3.56], [3.56, 3.56, -3.56]]}, "structure": {"method": "r²SCAN in VASP 6.6.1 (our patched build), on a k-mesh of 4×4×4, shifted off Γ, with our own optimiser. PBEsol first relaxed 6 starts with no symmetry in a cell of 64 atoms: the dopant on its site, with its neighbours moved out or in, with a bond broken in either of two ways, and shaken. r²SCAN then relaxed the lowest few there, each with the symmetry that it nearly had, and the best once more with no symmetry and a bond stretched. The lowest, and up to three others that might be lower at this concentration, were then relaxed in this cell. A form with less symmetry is taken only if it's lower by about 0.03 eV. In r²SCAN, a dopant whose valence differs from the replaced atom's began with a moment, and unless one is given lost it, or was lower without it. A hybrid's own relaxation, which wasn't run, might trap a carrier that this leaves free.", "site": "C site, beside 4 C", "point_group": "-43m", "keeps_the_site's_symmetry": true, "dopant's_move_ang": 0.0, "bonds_ang": ["C 1.776", "C 1.776", "C 1.776", "C 1.776"], "the_replaced_atom's_bonds_ang": ["C 1.541", "C 1.541", "C 1.541", "C 1.541"], "atoms_near_the_dopant_ang": ["Al 0.000 0.000 0.000", "C -1.026 -1.026 -1.026", "C 1.026 1.026 -1.026", "C 1.026 -1.026 1.026", "C -1.026 1.026 1.026", "C 0.019 -1.805 1.805", "C 0.019 1.805 -1.805", "C -0.020 -1.805 -1.805", "C 1.805 0.019 -1.805", "C 1.805 -1.805 0.019", "C -1.805 0.019 1.805", "C 1.805 1.805 -0.020", "C 1.805 -0.020 1.805", "C -1.805 1.805 0.019", "C -0.019 1.805 1.805", "C -1.805 -0.020 -1.805", "C -1.805 -1.805 -0.020", "C -0.869 -2.676 0.869", "C 2.676 -0.869 -0.869", "C -0.869 0.869 -2.676", "C -2.676 -0.869 0.869", "C -2.676 0.869 -0.869", "C -0.869 2.676 -0.869", "C -0.869 -0.869 2.676", "C 2.676 0.869 0.869", "C 0.869 -0.869 -2.676", "C 0.869 -2.676 -0.869", "C 0.869 2.676 0.869", "C 0.869 0.869 2.676"]}, "lattice_strain": {"method": "r²SCAN in VASP 6.6.1 (our patched build): the doped cell's stress, less the undoped cell's and corrected for the plane waves' cutoff and the forces left on its atoms, over the host's stiffness. This is the strain that would free the cell, to first order, averaged over the dopant's orientations. It includes the free carriers' own effect. The bands below are at the undoped lattice, and the gap's further change is the undoped host's under this strain, in r²SCAN.", "known_error": "Against measured lattices, for 17 dopants in Si, Ge, diamond, GaAs, GaSb and two oxides, the median error in the strain over the dopants' density was 0.25 Å³, or 9%, with every sign right, which passed our check. In those oxides, Nb's in SrTiO₃ was 1% too large, and Sn's in In₂O₃ 37% too small. It has no layered host.", "mean_linear_strain_percent": 1.883, "linear_strain_over_the_dopants'_density_ang3": 3.4, "gap's_further_change_eV": -0.13}, "bands": {"method": "Each method is a self-consistent run in VASP 6.6.1 (our patched build) on the structure above, with a Gaussian smearing of 0.08 eV and no spin–orbit coupling. Our own script unfolds its orbitals by projecting them on the host's Bloch states. A doped cell's band edge is where most of the weight of the host's edge state has gone, so the dopant's own states may lie in the gap beyond it. Where the dopant splits degenerate states, an edge or valley is the mean of those that fold onto one k-point of the cell. Changes are from the same cell with no dopant, and an edge's own shift is against the mean potential at the cores of the host's atoms beyond the dopant's neighbours. A share on an atom is that of the weight within all the atoms' spheres. Carriers count as free where over half of their orbital (or 35%, if that gives a whole number of them) lies on the host's few states nearest the edge, or nearly all on its nearest dozen, and the edge itself holds some. Two filled orbitals that share one such state evenly count as one. The plane waves reach 430 eV, with the PAW files Al_GW and C_GW. The undoped host's Fermi surface for that many carriers comes from fine k-meshes of its primitive cell, in the same method, at 0 K, and gives the rigid bands' values. The unfolded band's shift and slope at 4 pairs of k-points then give the values with the dopant, and those with the same carriers in a uniform background in its place. Those points lie away from the array's Bragg planes, on HSE06's surface for the nearest of 0.5, 1, 2 or 3 carriers in the cell. An ordered array also slows an orbital just by mixing in the host's states that it folds nearby, as a random alloy wouldn't. So the slope is divided by that which the same mixture of up to 14 of the nearest would have in the rigid bands. The Fermi level and the edges keep the array's repulsion between those states, except among nearly level ones, whose mean is taken. The optical mass is ne²/ε₀ωp², with ωp unscreened, so a measured plasma edge lies lower by about √ε∞. It has no enhancement by phonons. None of these functionals has the carriers' dynamical screening, which narrows a real doped crystal's gap, and only the hybrid has part of their exchange. The array folds host states near the valence edge onto each other, and the dopant's self-consistent potential mixes them. The scattering potential is the root-mean-square matrix element between those that first become nearly level, about 0.82 eV from the edge and 1.25 Å⁻¹ apart, times the cell's volume. Where a second band is nearly level at the same wavevector, the mean includes the element with it too, which may be zero by symmetry. In the Born approximation the rate of scattering between them goes as its square. It isn't a mobility, and says nothing of scattering between other states. It's left out where the dopant mixes them strongly with further levels. Levels are from the doped cell's valence edge, and their ranges are over the k-points that were run. The dopant's own are the states with over a quarter of their weight on it, within the energies that were looked at. For these levels, an edge that isn't well defined is taken as the undoped cell's, aligned by the potential at the cores, or, in a cell with no free carriers or partly filled band, as its lowest empty level, if that is higher.", "known_error": "The masses missed our check against measured plasma energies: for 10 pairs of host and dopant, HSE06's median error was 32%, and the meta-GGAs' 19 to 34%. In HSE06, Mo in In₂O₃ got no mass, and counts as a miss. P in Ge was within 1%, Sn in In₂O₃ about 10% too light, C in GaAs 45% too heavy, and Nb in SrTiO₃ 65% too light. Two labs' masses for Al in ZnO themselves differ by a factor of 1.8. The rise of the absorption edge, or of the Fermi level over the valence edge, missed our check: for 10 donors in oxides and GaN, HSE06's was always above the measured one, by a median of 0.24 eV, or 82%, and the meta-GGAs' by 0.23 to 0.29 eV. It had the right order in 39 of the 41 pairs of one lab's samples that differ by over 0.05 eV. The gap's narrowing by carriers missed our check: for Si in β-Ga₂O₃ and Zn in GaAs, HSE06 gave only about 12% of that inferred from measurements, and the meta-GGAs about 5%. Which of a dopant's carriers are bound, and its own levels, weren't checked against measurements, and one dopant in a cell can't be a mixture of charge states. Mo on 6.25% of In₂O₃'s In sites has no free electrons here in HSE06, though measured Mo-doped films have 2 to 5×10²⁰ cm⁻³. In our tests on F in ZnO and Al in Si, a cutoff of 620 eV with finer grids moved the meta-GGAs' change of gap, Fermi level and mass by at most 1%. For Al in 54 atoms of Si, a finer k-mesh moved HSE06's by 3%, 1% and under 1%. The array's shape matters. For 147 dopants in two shapes of cell, scaled to one concentration, r²SCAN's change of gap differed by a median of 0.012 eV (28% of it), and for one in ten by over 0.04 eV, or more than its own size. Between two shapes of cell, for 120 donors and acceptors in r²SCAN, the dopant's effect on the Fermi level differed by a median of 0.006 eV (2% of its depth), and for one in ten by over 0.04 eV (9%). Its effect on the mass differed by under 4% of the mass for nine in ten.", "HSE06, a screened hybrid": {"k_mesh": "3×3×3, through Γ", "spin": "It was started with a moment, and lost it.", "outcome": "The dopant mixes so strongly with the host's valence band that its holes are neither clearly free nor clearly bound, so they are given no number, Fermi level or mass.", "undoped_gap_eV": 5.296, "conduction_edge": {"shift_eV": 0.18, "weight_kept_percent": 90, "on_the_dopant_percent": 5.8}, "valence_edge": {"note": "It isn't well defined, since the dopant spreads its weight over levels that lie well apart.", "split_between": [{"shift_eV": -1.493, "weight_percent": 28}, {"shift_eV": 1.058, "weight_percent": 66}]}, "impurity_bands_in_the_gap": [{"range_at_its_few_k_points_eV": [-0.3, 1.02], "on_the_dopant_percent": 13, "on_its_neighbours_percent": 37, "can_hold_electrons": 2}], "energies_looked_at_eV": [-1.5, 9.0], "notes": ["Its k-mesh is too coarse to give a wide band's mean level or filling, and may part one such band into several entries."]}, "r²SCAN, a meta-GGA": {"k_mesh": "6×6×6, shifted off Γ", "spin": "It was started with a moment, and lost it.", "outcome": "The dopant mixes so strongly with the host's valence band that its holes are neither clearly free nor clearly bound, so they are given no number, Fermi level or mass.", "undoped_gap_eV": 4.331, "conduction_edge": {"shift_eV": 0.193, "weight_kept_percent": 88, "on_the_dopant_percent": 5.1}, "valence_edge": {"note": "It isn't well defined, since the dopant spreads its weight over levels that lie well apart.", "split_between": [{"shift_eV": -1.48, "weight_percent": 27}, {"shift_eV": 0.844, "weight_percent": 67}]}, "impurity_bands_in_the_gap": [{"mean_eV": 0.21, "range_eV": [-0.45, 0.84], "filled_percent": 59, "on_the_dopant_percent": 13, "on_its_neighbours_percent": 37, "can_hold_electrons": 2}], "energies_looked_at_eV": [-2.0, 8.0]}, "TASK, a meta-GGA made for band gaps": {"k_mesh": "6×6×6, shifted off Γ", "spin": "It was started with a moment, and lost it.", "outcome": "Each dopant gives 1 free hole to the host's valence band, or 5.5×10²¹ cm⁻³.", "undoped_gap_eV": 4.302, "gap_change_eV": -0.6, "conduction_edge": {"shift_eV": 0.232, "weight_kept_percent": 87, "on_the_dopant_percent": 4.4}, "valence_edge": {"shift_eV": 0.832, "weight_kept_percent": 70, "on_the_dopant_percent": 8.9, "split_between": [{"shift_eV": -1.67, "weight_percent": 24}, {"shift_eV": 0.832, "weight_percent": 70}]}, "free_holes": {"undoped_in_a_uniform_background": {"gap_change_eV": 0.052, "fermi_level_below_the_valence_edge_eV": 0.918, "optical_mass_in_electron_masses": 0.498, "unscreened_plasma_energy_eV": 3.92}, "undoped_with_rigid_bands": {"fermi_level_below_the_valence_edge_eV": 0.92, "optical_mass_in_electron_masses": 0.497, "unscreened_plasma_energy_eV": 3.92, "states_at_the_fermi_level_per_eV_cm3": 9.8e+21}}, "scattering_potential_for_holes_eV_ang3": 120.0, "notes": ["We couldn't follow the unfolded band at the sampled k-points, where the dopant mixes strongly with it or another band crosses it, so it's given no Fermi level or mass."]}, "LAK, a meta-GGA made for gaps and bonding": {"k_mesh": "6×6×6, shifted off Γ", "spin": "It was started with a moment, and lost it.", "outcome": "The dopant mixes so strongly with the host's valence band that its holes are neither clearly free nor clearly bound, so they are given no number, Fermi level or mass.", "undoped_gap_eV": 4.751, "conduction_edge": {"shift_eV": 0.191, "weight_kept_percent": 88, "on_the_dopant_percent": 5.0}, "valence_edge": {"note": "It isn't well defined, since the dopant spreads its weight over levels that lie well apart.", "split_between": [{"shift_eV": -1.49, "weight_percent": 27}, {"shift_eV": 0.886, "weight_percent": 67}]}, "impurity_bands_in_the_gap": [{"mean_eV": 0.26, "range_eV": [-0.41, 0.89], "filled_percent": 59, "on_the_dopant_percent": 13, "on_its_neighbours_percent": 37, "can_hold_electrons": 2}], "energies_looked_at_eV": [-2.0, 8.4]}}, "run_times": ["PBEsol relaxation of a doped cell in VASP, 6 runs (64 atoms): 98 to 261 s each on 8 vCPUs (AMD EPYC, Intel Xeon).", "r²SCAN relaxation of a doped cell in VASP, 2 runs (32 to 64 atoms): 228 to 356 s each on 8 vCPUs (AMD EPYC, Intel Xeon).", "r²SCAN relaxation of a doped cell in VASP (64 atoms): 1,283 s on 32 vCPUs (AMD EPYC).", "r²SCAN stress of the doped cell in VASP (32 atoms): 252 s on 8 vCPUs (AMD EPYC).", "r²SCAN stress of the undoped cell in VASP (32 atoms): 133 s on 8 vCPUs (AMD EPYC).", "r²SCAN bands of the doped cell in VASP (32 atoms): 376 s on 8 vCPUs (AMD EPYC).", "r²SCAN bands of the undoped cell in VASP (32 atoms): 124 s on 8 vCPUs (AMD EPYC).", "r²SCAN bands of the undoped cell with carriers in a uniform background in VASP (32 atoms): 176 s on 8 vCPUs (AMD EPYC).", "TASK bands of the doped cell in VASP (32 atoms): 241 s on 8 vCPUs (AMD EPYC).", "TASK bands of the undoped cell in VASP (32 atoms): 126 s on 8 vCPUs (AMD EPYC).", "TASK bands of the undoped cell with carriers in a uniform background in VASP (32 atoms): 174 s on 8 vCPUs (AMD EPYC).", "LAK bands of the doped cell in VASP (32 atoms): 283 s on 8 vCPUs (AMD EPYC).", "LAK bands of the undoped cell in VASP (32 atoms): 132 s on 8 vCPUs (AMD EPYC).", "LAK bands of the undoped cell with carriers in a uniform background in VASP (32 atoms): 131 s on 8 vCPUs (AMD EPYC).", "HSE06 bands of the doped cell in VASP (32 atoms): 818 s on 32 vCPUs (AMD EPYC).", "HSE06 bands of the undoped cell in VASP (32 atoms): 786 s on 16 vCPUs (AMD EPYC).", "HSE06 bands of the undoped cell with carriers in a uniform background in VASP (32 atoms): 771 s on 16 vCPUs (AMD EPYC)."]}